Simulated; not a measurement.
{"formula": "Ga8As7N", "space_group": "F-43m", "property": "vacancy", "of": {"defect": "N vacancy", "charge": 0}, "method": {"name": "r²SCAN supercell, relaxed in a fixed cell", "program": "dft", "known_error": "In 25 pure metals the vacancy's energy was 0.3 eV from the measured one on average and up to 1.1 eV off; no alloy or metallic compound was checked, and of magnetic compounds only two oxides, whose O vacancies were 0.3 and 0.9 eV too high."}, "notes": ["It is in a supercell of 64 atoms that repeats every 11.1 Å.", "Its cell was run without spin, so no moment was looked for. The defect shifts the Fermi level of so small a cell, so the energy can lie 0.5 eV above a lone defect's.", "In the compound the chemical potential of N is at most its element's, and wherever it is lower, the vacancy costs less by as much."], "caution": "The crystal's structure or ground state is in some doubt; see the notes after the results.", "structure": {"cell": {"a": 11.057}, "sites": [["Ga", "16e", 0.1259, 0.1259, 0.1259], ["Ga", "16e", 0.6107, 0.6107, 0.6107], ["As", "4a", 0, 0, 0], ["As", "24g", 0.501, 0.25, 0.25], ["N", "4b", 0.5, 0.5, 0.5]], "relaxed_in": "r²SCAN", "starting_structure": "an ordered model of a disordered alloy, made by putting other elements into a structure from the Materials Project or the Crystallography Open Database and relaxing it with the learned potential PET-OMat"}, "values": {"formation_energy_with_its_atom_put_in_its_element_eV": 1.52, "the_same_with_no_atom_moved_eV": 2.19, "element_as": "N₂ molecules", "change_of_net_moment_muB": null}, "ground_state": {"method": "r²SCAN", "program": "dft", "energy_above_hull_meV_per_atom": 135, "magnetic_order": "none"}, "notes_on_the_results": {"notes": ["Relaxing moves the nearest atoms: 4 Ga by between 0.06 Å inwards and 0.71 Å outwards.", "A learned potential (PET-OMat) gave DFT its first guess. It also pushed the atoms around this vacancy to look for other minima, and the lowest that it reached in that way led DFT to the form that counts. Such a search can miss a still lower one. Also relaxed: the same site from its first guess, 0.05 eV higher (its largest move is Ga's 0.48 Å).", "The remaining notes are on the crystal's structure and ground state.", "The ground state's bands, in r²SCAN, touch or overlap only slightly, and that functional can close a real gap."]}, "run_times": {"this_property": ["The learned potential PET-OMat, relaxations of a supercell with a vacancy (63 atoms, 1 defect position): 26 s on 16 vCPUs (AMD EPYC).", "r²SCAN relaxation in a fixed cell, 3 runs (3×3×3 k-mesh, 5 steps): from 4 s to 5 s (both of those: 63 atoms) on one H100 GPU, summing to 14 s.", "r²SCAN relaxation in a fixed cell (63 atoms, 3×3×3 k-mesh, 6 steps): 57 s on 16 vCPUs (AMD EPYC).", "r²SCAN single point, 3 runs: from 20 s (16 atoms, 108 k-points) to 1.9 min (63 atoms, 3×3×3 k-mesh) on 4 vCPUs (Intel Xeon), summing to 2.8 min.", "r²SCAN single point, 2 runs (63 atoms, 108 k-points): 4 to 5 s each on one H100 GPU.", "Together these used 33 vCPU-minutes and 24 s of an H100.", "Its runs, timed or not, include those on the perfect crystal, but not any shared ones behind its element's energy."]}}